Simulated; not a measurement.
{"formula": "Zr3SnC", "space_group": "Cmcm", "property": "optical response and colour of a metal", "method": {"name": "r²SCAN", "program": "dft", "known_error": "In our tests on 21 metals, its reflectance near 633 nm missed the measured one by 4 percentage points in the median, but by 19 to 28 in copper, TiN and AuAl₂, and in an earlier test by 38 in VN."}, "notes": ["The spectrum is that of independent particles, without local fields or spin–orbit coupling. The free electrons' damping isn't calculated, but taken as 0.1 eV. The transitions between bands are smeared by 0.1 eV, and their lifetimes, which would smooth peaks and dips, are left out.", "A reflectance is a flat surface's at normal incidence, and the colour is that of its mirror reflection in daylight. They and ε are means over polarisations. The film is free-standing and has that mean ε, and the sunlight is AM1.5G. The sphere is far smaller than the wavelength, and a value for a range is a mean over photon energy.", "The lowest plasmon is taken as the first energy at which ε₁ rises through zero with an ε₂ under 2, or under 5 if that zero is sharp. The strongest peak of energy loss can lie far higher. Over 8 eV ε₁ often grazes zero, so the plasmon can be many eV wide, and another zero could have counted. Its energy hasn't been tested against measurement."], "values": {"unscreened_plasma_energy_of_free_electrons_eV": 3.75, "least_unscreened_plasma_energy_over_polarisations_eV": 2.52, "polarisation_of_plasmon_and_onset": "along a", "lowest_plasmon_eV": 17.14, "interband_onset_eV": null, "reflectance_percent": {"450 nm": 46, "550 nm": 43, "633 nm": 46, "650 nm": 47}, "permittivity_at_633_nm": {"ε1": 4.4, "ε2": 15}, "interband_ε2": {"0.5 eV": 37, "0.75 eV": 26, "1 eV": 18, "1.25 eV": 17, "1.5 eV": 18, "2 eV": 15, "3 eV": 13, "5 eV": 9.2}, "colour_CIELAB": {"L*": 72, "a*": 3, "b*": -2, "C*": 4}, "sunlight_absorbed_by_an_opaque_piece_percent": 50, "daylight_through_a_10_nm_film_percent": 30, "width_of_hyperbolic_range_eV": 0.0, "absorption_of_a_small_sphere_in_water_um2_per_um3": {"400 to 700 nm": 14, "700 to 1350 nm": 6.1}, "mean_interband_ε2_from_800_to_2500_nm": 22}, "structure": {"cell": {"a": 3.459, "b": 11.978, "c": 9.185}, "sites": [["Zr", "4c", 0, 0.0403, 0.25], ["Zr", "8f", 0, 0.3772, 0.0422], ["Sn", "4c", 0, 0.7471, 0.25], ["C", "4a", 0, 0, 0]], "relaxed_in": "r²SCAN", "starting_structure": "a calculated one from the Open Quantum Materials Database"}, "ground_state": {"method": "r²SCAN", "program": "dft", "energy_above_hull_meV_per_atom": 0, "magnetic_order": "none"}, "notes_on_the_results": {"notes": ["The free electrons' plasma energy is 3.75 eV (5.0 along a, 2.5 along b and 3.3 along c). The plasmon is given for light polarised along a, where the crystal conducts best. That polarisation's ε₁ first rises through zero at 1.95 eV, but with an ε₂ of 12 that is too damped to count as a plasmon. The lowest zero that is sharp, or has little loss, is the plasmon at 17.14 eV.", "For light polarised along a, the ε₂ of the transitions between bands is already over 1 at 0.3 eV, the lowest energy that is looked at, so no onset is given. A clear window, in which it stays under 1 just above the plasmon, is looked for only where the plasmon lies under 5 eV.", "At 633 nm, depending on the polarisation, it reflects 44% along a, 47% along b and 46% along c, a contrast of 3 points.", "The absorption of a small sphere of it in water has no strong, clear peak between 0.5 and 5 eV, but rises to 49 μm² per μm³ by 5 eV. The sphere's plasmon needs ε₁ near −3.5 and a small ε₂.", "From 4.46 eV to 6.22 eV, ε₁ is negative for one polarisation and positive for another, and that is the widest of several such stretches. But to count as hyperbolic it has to be larger in size than ε₂ in both, and no such range is 0.05 eV wide. Within that stretch it comes nearest at 4.84 eV, where ε is 0.33 + 8.7i along a, −1.6 + 10i along b and 2.0 + 11i along c."]}, "run_times": {"this_property": ["r²SCAN single point with independent-particle optics (10 atoms, 320 k-points, 86 empty bands, k·p interpolation between the k-points): 25 min on 4 vCPUs (AMD EPYC)."]}}